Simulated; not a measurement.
{"formula": "NiReF6", "space_group": "R-3", "property": "band gap and magnetic moments under pressure", "method": {"name": "r²SCAN+U (U = 2.4 eV on Ni), from cells of slightly less and more volume with the shape and atoms relaxed, at 0 K", "program": "dft", "known_error": "In our tests of r²SCAN on nine mostly stiff crystals without moments, the gap's dE/d ln V was on average 1.0 eV from the measured one and its dE/dP 7 meV per GPa, though a soft crystal's error per GPa can be many times that, and those tests say nothing of a magnet's slopes."}, "notes": ["The slopes leave out spin–orbit coupling, which can change them.", "The remaining notes are on the crystal's structure and ground state.", "With spin–orbit coupling a gap in r²SCAN+U is usually too narrow, so it needn't be nearer the real one than the gap without.", "The magnetic orders were compared without spin–orbit coupling, which is strong on Re, and can change which is lowest.", "r²SCAN+U can choose the wrong magnetic order, or give one to a crystal that really has none."], "caution": "Some of these results are doubtful; see the notes after them.", "values": {"gap_slope_with_pressure_meV_per_GPa": -14.3, "gap_slope_with_log_volume_eV": 0.48, "least_direct_gap_slope_with_log_volume_eV": -2.17, "log_moment_slope_with_log_volume": 0.06, "hydrostatic_bulk_modulus_GPa": 33.8}, "structure": {"cell": {"a": 5.013, "c": 13.819}, "sites": [["Ni", "3a", 0, 0, 0], ["Re", "3b", 0, 0, 0.5], ["F", "18f", 0.0044, 0.3611, 0.2491]], "relaxed_in": "r²SCAN+U (U = 2.4 eV on Ni)", "starting_structure": "a calculated one, made by putting other elements into a structure from the Materials Project or the Crystallography Open Database and relaxing it with the learned potential PET-OMat"}, "ground_state": {"method": "r²SCAN+U", "program": "dft", "energy_above_hull_meV_per_atom": 0, "band_gap_eV": 2.51, "band_gap_with_spin_orbit_eV": 2.19, "magnetic_order": "ferrimagnetic"}, "notes_on_the_results": {"notes": ["With 2% less and more volume (steps of 0.02 in ln V), and the shape and atoms relaxed, in the same magnetic order, the pressure changes by +0.73 and −0.62 GPa, which is a bulk modulus of 33.8 GPa. Each 1% of volume changes a by 0.51% and c by −0.02%.", "The r²SCAN+U gap changes by −9 meV when squeezed and by +10 meV when stretched, so dE/d ln V is 0.48 eV and dE/dP is −14.3 meV per GPa.", "The least direct gap changes by +43 meV when squeezed and by −43 meV when stretched, so its dE/d ln V is −2.17 eV and its dE/dP is 64.0 meV per GPa.", "The integral of the spin density's size, which is 0.60 μB per atom, changes by −0.13% when squeezed and by +0.13% when stretched, so d ln m/d ln V is 0.06. The net moment doesn't change.", "A slope of under 1 eV in the volume is within the method's error, so even its sign is unsure.", "The remaining notes are on the crystal's structure and ground state.", "The crystal has moments on Re, which has no U, and in our tests on such compounds the gap in r²SCAN+U was typically a third of HSE06's."]}, "run_times": {"this_property": ["r²SCAN+U relaxation in a fixed cell, 5 runs (8 atoms, 432 k-points, spin-polarised): from 9 s (1 step) to 18 s (4 steps) on 16 vCPUs (Intel Xeon), summing to 66 s.", "r²SCAN+U single point with band energies, 3 runs (8 atoms, 432 k-points, bands at 41 k-points, spin-polarised): 7 to 11 s each on 16 vCPUs (Intel Xeon), summing to 28 s.", "Together these used 25 vCPU-minutes."]}}